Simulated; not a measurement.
{"formula": "Ba2CuSi", "space_group": "Amm2", "property": "optical response and colour of a metal", "method": {"name": "r²SCAN", "program": "dft", "known_error": "In our tests on 21 metals, its reflectance near 633 nm missed the measured one by 4 percentage points in the median, but by 19 to 28 in copper, TiN and AuAl₂, and in an earlier test by 38 in VN."}, "notes": ["The spectrum is that of independent particles, without local fields or spin–orbit coupling. The free electrons' damping isn't calculated, but taken as 0.1 eV. The transitions between bands are smeared by 0.1 eV, and their lifetimes, which would smooth peaks and dips, are left out.", "A reflectance is a flat surface's at normal incidence, and the colour is that of its mirror reflection in daylight. They and ε are means over polarisations. The film is free-standing and has that mean ε, and the sunlight is AM1.5G. The sphere is far smaller than the wavelength, and a value for a range is a mean over photon energy.", "r²SCAN puts the filled d bands of Cu too high, so any transitions from them begin too low, in a true metal by some tenths of an eV.", "The lowest plasmon is taken as the first energy at which ε₁ rises through zero with an ε₂ under 2, or under 5 if that zero is sharp. The strongest peak of energy loss can lie far higher. Over 8 eV ε₁ often grazes zero, so the plasmon can be many eV wide, and another zero could have counted. Its energy hasn't been tested against measurement."], "caution": "The crystal's structure or ground state is in some doubt; see the notes after the results.", "values": {"unscreened_plasma_energy_of_free_electrons_eV": 3.04, "least_unscreened_plasma_energy_over_polarisations_eV": 1.73, "polarisation_of_plasmon_and_onset": "along a", "lowest_plasmon_eV": 8.79, "interband_onset_eV": null, "reflectance_percent": {"450 nm": 45, "550 nm": 44, "633 nm": 44, "650 nm": 45}, "permittivity_at_633_nm": {"ε1": 5.7, "ε2": 15}, "interband_ε2": {"0.5 eV": 8.9, "0.75 eV": 9.7, "1 eV": 11, "1.25 eV": 11, "1.5 eV": 10, "2 eV": 15, "3 eV": 10, "5 eV": 5.0}, "colour_CIELAB": {"L*": 72, "a*": 0, "b*": 0, "C*": 0}, "sunlight_absorbed_by_an_opaque_piece_percent": 55, "daylight_through_a_10_nm_film_percent": 31, "width_of_hyperbolic_range_eV": 0.0, "absorption_of_a_small_sphere_in_water_um2_per_um3": {"400 to 700 nm": 17, "700 to 1350 nm": 6.3}, "mean_interband_ε2_from_800_to_2500_nm": 10}, "structure": {"cell": {"a": 4.441, "b": 5.304, "c": 10.547}, "sites": [["Ba", "2a", 0, 0, 0], ["Ba", "2b", 0.5, 0, 0.3107], ["Cu", "2a", 0, 0, 0.6842], ["Si", "2b", 0.5, 0, 0.6263]], "relaxed_in": "r²SCAN", "starting_structure": "a calculated one from the Alexandria database"}, "ground_state": {"method": "r²SCAN", "program": "dft", "energy_above_hull_meV_per_atom": 47, "magnetic_order": "none"}, "notes_on_the_results": {"notes": ["The free electrons' plasma energy is 3.04 eV (4.7 along a, 1.7 along b and 1.7 along c). The plasmon is given for light polarised along a, where the crystal conducts best. That polarisation's ε₁ first rises through zero at 1.56 eV, but with an ε₂ of 10 that is too damped to count as a plasmon. The lowest zero that is sharp, or has little loss, is the plasmon at 8.79 eV.", "Up to 8 eV, the mean ε₂ of the transitions between bands has a local peak of 15 at 1.9 eV. For light polarised along a, the ε₂ of the transitions between bands is already over 1 at 0.3 eV, the lowest energy that is looked at, so no onset is given. A clear window, in which it stays under 1 just above the plasmon, is looked for only where the plasmon lies under 5 eV.", "At 633 nm, depending on the polarisation, it reflects 40% along a, 45% along b and 47% along c, a contrast of 7 points.", "The absorption of a small sphere of it in water has no strong, clear peak between 0.5 and 5 eV, but rises to 102 μm² per μm³ by 5 eV. The sphere's plasmon needs ε₁ near −3.5 and a small ε₂.", "From 0.37 eV to 1.55 eV, ε₁ is negative for one polarisation and positive for another, and that is the widest of several such stretches. But to count as hyperbolic it has to be larger in size than ε₂ in both, and no such range is 0.05 eV wide. Within that stretch it comes nearest at 0.82 eV, where ε is −11 + 12i along a, 8.0 + 10i along b and 10 + 12i along c.", "The remaining notes are on the crystal's structure and ground state.", "Another structure of this formula, one from OQMD in space group R3m, lies 28 meV per atom below the crystal."]}, "run_times": {"this_property": ["r²SCAN single point with independent-particle optics (4 atoms, 448 k-points, 224-point k-mesh for the optics, 67 bands, k·p interpolation between the k-points): 52 s on 4 vCPUs (Intel Xeon)."]}}